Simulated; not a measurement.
{"formula": "Sm2Sn2O7", "space_group": "Fd-3m", "property": "refractive index and optical absorption", "method": {"name": "r²SCAN by independent particles, moved to HSE06's gap, without excitons, local fields, phonons or spin–orbit coupling", "program": "our DFT code"}, "notes": ["The 4f electrons of Sm are held in the core, so every transition from or to them is missing, and the real crystal can absorb light below these onsets.", "The remaining notes are on the crystal's structure and ground state.", "Sm is calculated as trivalent, with its 4f electrons held in the core, so their moment and levels are left out. Its PAW file is pslibrary's, regenerated with an added f projector that was set by agreement with VASP.", "Sm's empty 4f level may really lie below the conduction band, and narrow the gap.", "The gap in r²SCAN is usually too narrow, unless a real 4f level lies inside it.", "The ground state's values with spin–orbit coupling are our DFT code's without it, plus the changes that VASP finds in r²SCAN, since our DFT code can't add it with our PAW files that hold 4f electrons in the core."], "structure": {"origin_choice": 2, "cell": {"a": 10.526}, "sites": [["Sm", "16c", 0, 0, 0], ["Sn", "16d", 0.5, 0.5, 0.5], ["O", "8a", 0.125, 0.125, 0.125], ["O", "48f", 0.4154, 0.125, 0.125]], "relaxed_in": "r²SCAN", "starting_structure": "a calculated one from the Materials Project"}, "values": {"refractive_index_at_long_wavelengths": 1.96, "electronic_permittivity": 3.85, "refractive_index_at_589_nm": 1.99, "abbe_number": 41, "onset_of_direct_absorption_at_1_per_μm_eV": 5.08, "onset_above_band_gap_eV": 0.57, "onset_of_direct_absorption_at_10_per_μm_eV": 5.73, "direct_absorption_at_589_nm_per_μm": 0, "efficiency_of_an_ideal_solar_cell_0.5_μm_thick_by_direct_absorption_percent": 0.0}, "ground_state": {"method": "r²SCAN", "program": "our DFT code", "energy_above_hull_meV_per_atom": 0, "magnetic_order_without_4f_moments": "none"}, "notes_on_the_results": {"notes": ["Every transition is moved up by 0.92 eV, which makes the least direct gap 4.51 eV, as in HSE06. That is also its band gap.", "The transition across r²SCAN's least direct gap, at Γ, is forbidden or nearly so: its Kane energy 2|p|²/m is under 0.01 eV. The first transition at that point whose mean Kane energy is 1 eV or more lies 0.56 eV higher.", "Direct absorption that is under 1 per μm, but can still matter in a thick piece, begins at the least direct gap of 4.51 eV.", "Up to 12 eV, the mean ε₂, smoothed, has peaks of 2.2 at 6.5 eV, 6.1 at 8.3 eV, 4.6 at 9.6 eV and 4.1 at 11.3 eV.", "The onsets share the error of HSE06's gap. In our tests on crystals other than halides to which it gave 4 to 6 eV, HSE06 missed 14 measured band gaps by 0.4 eV on average, nearly always too narrow, and 28 edges of absorption by as much, either way."], "on_the_method": {"known_error": "We have no test with 4f electrons held in the core, and in our tests on 54 other crystals with direct gaps over 1.2 eV, it missed the refractive index measured below the gap by 3% on average."}}, "run_times": {"this_property": ["Our DFT code, HSE06 single point with band energies (22 atoms, 16 k-points, bands at 2 k-points): 45 s on 16 vCPUs (AMD EPYC).", "Our DFT code, r²SCAN single point with independent-particle optics, 2 runs (22 atoms, 4×4×4 k-mesh): 13 s (1 k-point for the optics, 58 empty bands) and 3.3 min (84 empty bands) on 4 vCPUs (AMD EPYC).", "Together these used 26 vCPU-minutes."]}}